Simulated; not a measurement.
{"formula": "Sr2W3O10", "space_group": "C2/m", "property": "magnetic ground state among collinear orders", "method": {"name": "r²SCAN+U (U = 3 eV on W)", "program": "dft", "known_error": "On oxides and halides with a U in our tests, it told rightly whether a magnet has a net moment or is an antiferromagnet in 158 of 184, missed measured ordered moments by 0.3 μB on average, and gave an order to 10 of 11 that really have none. Its competing phases and elements may have used any of our builds. Put on one zero, their energies agreed within 0.13 meV per atom in nine of ten, but about one magnetic run in fifty ended in another state."}, "notes": ["The moments are spins alone, and a site's is that within a sphere whose radius is about 0.4 of its atom's shortest bond. That holds only a third to three quarters of a 4d or 5d ion's spin.", "A label such as W1 counts that element's sites, in the structure's order.", "The values with spin–orbit coupling rest on a further run, with no atom moved and the spins started along c. All the others leave it out.", "The gap in r²SCAN+U may be too narrow, but a U on Mo or W can also open a gap in a crystal that is really a metal.", "The magnetic orders were compared without spin–orbit coupling, which is strong on W, and can change which is lowest.", "A U can give moments to a compound with one d electron that really has none, as it does the metal SrVO₃, and VO₂, whose ions really pair."], "caution": "Some of these results are doubtful; see the notes after them.", "values": {"magnetic_order": "antiferromagnetic", "kind_of_order_is_decided_in_this_method": true, "net_moment_μB_per_formula_unit": 0.0, "site_moments_μB": {"W1": [0.39, -0.39], "W2": [0.31, -0.31], "O4": [0.04, -0.04]}, "with_spin_orbit": {"sizes_of_spin_moments_μB": {"W": {"from": 0.0, "to": 0.38}}}, "without_it_on_the_same_k_points": {"sizes_of_spin_moments_μB": {"W": {"from": 0.0, "to": 0.39}}}, "list_of_orders": [{"order": "the ground state's order (spins opposed in all of the W1–W1 pairs at 2.97 Å, all at 3.14 Å, half of the W1–W2 pairs at 3.66 Å, all of the W2–W2 pairs at 4.00 Å and all at 7.14 Å)", "energy_meV_per_magnetic_atom": -76}, {"order": "spins opposed in all of the W1–W1 pairs at 2.97 Å, all at 3.14 Å, half of the W1–W2 pairs at 3.66 Å, all of the W2–W2 pairs at 4.00 Å and none at 7.14 Å", "energy_meV_per_magnetic_atom": -76}, {"order": "spins opposed in none of the W1–W1 pairs at 2.97 Å, none at 3.14 Å, none of the W1–W2 pairs at 3.66 Å, all of the W2–W2 pairs at 4.00 Å and all at 7.14 Å", "energy_meV_per_magnetic_atom": -61}, {"order": "parallel spins", "energy_meV_per_magnetic_atom": 0}]}, "structure": {"cell": {"a": 18.384, "b": 5.982, "c": 7.669, "beta": 113.24}, "sites": [["Sr", "4i", 0.1024, 0, 0.7175], ["Sr", "4i", 0.2042, 0, 0.3281], ["W", "4g", 0, 0.2495, 0], ["W", "4i", 0.3123, 0, 0.9637], ["W", "4i", 0.4154, 0, 0.5145], ["O", "4e", 0.25, 0.25, 0], ["O", "4h", 0, 0.2881, 0.5], ["O", "4i", 0.0194, 0, 0.1817], ["O", "4i", 0.2682, 0, 0.7126], ["O", "4i", 0.3715, 0, 0.2455], ["O", "4i", 0.4736, 0, 0.7961], ["O", "8j", 0.1071, 0.2598, 0.0299], ["O", "8j", 0.1453, 0.2656, 0.4829]], "relaxed_in": "r²SCAN+U (U = 3 eV on W)", "starting_structure": "a calculated one from the Alexandria database"}, "ground_state": {"method": "r²SCAN+U", "program": "dft", "energy_above_hull_meV_per_atom": 86}, "notes_on_the_results": {"notes": ["By their coarse meshes of k-points, the list's energies can be several meV off.", "Spins are opposed in all of the W1–W1 pairs at 2.99 Å and in half of the W1–W2 pairs at 3.67 Å. The spins form alternating (110) layers, 2.5 to 3.2 Å apart. The pairs that O bridges at over 140° are W–O–W at 3.94 Å (180°), all opposed.", "This is the lowest state found from 23 collinear starts. The list's distances and energies, per magnetic atom, are from rougher runs with fewer k-points, on the structure relaxed from parallel spins. With the two compared states relaxed and with the full k-points, this state lies 97 meV per magnetic atom below parallel spins. The list leaves out further states, from −61 up. The atoms that count as magnetic here are 2/3 of the W.", "The electrons with a U may settle in several states, and this is the lowest that a search found in this cell.", "A U works against bonds between atoms of Mo or W, and favours moments in their place. In our tests the U stretched the Mo–Mo pairs of four halides 0.6 to 0.7 Å beyond their measured lengths, which r²SCAN alone missed by 0.2 to 0.3. It stretched two other crystals' by 0.2, and left several as they were. In this crystal, atoms of Mo or W have moments, and their polyhedra share edges or faces. Not all such neighbours really bond. But if these do, their moments, their couplings and the gap may be false, and a form with shorter bonds may be more stable. An oxide may also seem much more stable than it is: of 36 with such moments, the U lowered the energy above the hull in 28, and by over 100 meV per atom in 11."]}}